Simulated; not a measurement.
{"material": "amorphous Ge₂₁S₆₅Te₁₄", "family": "selector and phase-change alloys", "design": {"base": "S", "second": "Te", "second_percent": 14, "third": "Ge", "third_percent": 21, "fourth": null, "fourth_percent": 0}, "nominal_atomic_percent": {"Ge": 21.0, "S": 65.0, "Te": 14.0}, "method": "A learned potential (a NEP) cooled 6 melts of about 100 atoms (starting temperature 1200 K) at 0.7 K/ps, under 0.3 GPa, and another, PET-MAD, annealed them. r²SCAN+rVV10 then relaxed each glass's atoms and volume at 0 K. The melts were cooled under a load, which was chosen to bring six trial glasses near their measured densities. So fast a quench leaves more disorder than a real glass has, and the composition may really crystallise or unmix. VASP then calculated the cells in r²SCAN+rVV10 at one k-point, without spin. A cell counts as relaxed if no force is over 0.15 eV/Å. A learned potential proposes how the ions follow a strain or a field, and directions in which it slides are pinned. That can leave one cell's modulus a fifth too high. The moduli are Voigt's averages, an upper bound. Neighbours are counted within 0.4 Å of the sum of their covalent radii but not across four-membered rings, and their means are over the atoms. The mean bond length averages each kind of bond's median. The formation energy is from the elements' crystals and molecules, whose runs had their own cutoff and k-meshes, with no correction. The electrons' responses are plain r²SCAN's. The spectrum is of independent electrons on a finer mesh, with the empty bands raised by HSE06's shift. Tauc's line is fitted where α is 100,000 to 400,000 per cm. The index is at 1550 nm, from that spectrum alone. The index leaves out the defects' absorption, below the Tauc gap or under 0.25 eV in r²SCAN. A nearly gapless cell's index can be a fifth from the others'.", "check_against_measurements": {"summary": "Against measurements on chalcogenide films and glasses, this method's mean error, and its root-mean-square error in a change, were: density 3% low and 4% (32 cases, and 1 with no value); Young's modulus 14% low and 20% (32 cases); index 7% high and 11% (18 cases); dielectric constant κ 4% high and 24% (8 cases, and 2 with no value); Tauc gap 22% low and 29% (27 cases). Over amorphous materials of all sorts, they were 1% high and 2% for 50 bond lengths, and 1% high and 13% for 53 coordination numbers. Between like materials the Tauc gap did no better than predicting no change. There were too few cases to judge dielectric constant κ. No formation energy or thermal conductivity was compared.", "properties": {"density": {"bar": "met", "least_change_taken_as_resolved": "10%"}, "Young's modulus": {"bar": "missed, with an error in a change of 20%, against a bar of 13% and 44% for predicting no change", "least_change_taken_as_resolved": "22%"}, "refractive index": {"bar": "missed, with an error in a change of 11%, against a bar of 3.5% and 22% for predicting no change", "least_change_taken_as_resolved": "13%"}, "mean bond length": {"bar": "missed, with an error in a change of 2.7% among films, against a bar of 2% and 22% for predicting no change", "least_change_taken_as_resolved": "4%"}, "mean coordination number": {"bar": "missed, with an error in a change of 13% (15% among films), against a bar of 10% and 69% for predicting no change", "least_change_taken_as_resolved": "17%"}}, "failed": {"Tauc gap, between like materials": "an error in a change of 29%, against a bar of 9% and 24% for predicting no change"}}, "remarks": ["Tauc's line is fitted to the cells' mean r²SCAN spectrum of independent electrons, raised by that much, where α is 100,000 to 400,000 cm⁻¹."], "density_g_per_cm3": {"mean": 3.083, "standard_error": 0.028, "cells": 6}, "youngs_modulus_gpa": {"mean": 14.307, "standard_error": 0.595, "cells": 6}, "refractive_index": {"mean": 2.356, "standard_error": 0.034, "cells": 4}, "static_dielectric_constant": {"mean": 7.946, "standard_error": 0.587, "cells": 4}, "tauc_gap_ev": {"mean": 1.55, "standard_error": 0.104, "cells": 4}, "mean_coordination": {"mean": 2.453, "standard_error": 0.01, "cells": 6}, "mean_bond_length_angstrom": {"mean": 2.277, "standard_error": 0.003, "cells": 6}, "formation_energy_ev_per_atom": {"mean": -0.138, "standard_error": 0.002, "cells": 6}, "reuss_lower_bound_on_youngs_modulus_gpa": 12.384, "neighbours": {"Ge": {"S": {"number": 3.952, "median_distance_angstrom": 2.241}, "Te": {"number": 0.048, "median_distance_angstrom": 2.602}}, "S": {"Ge": {"number": 1.277, "median_distance_angstrom": 2.241}, "S": {"number": 0.405, "median_distance_angstrom": 2.054}, "Te": {"number": 0.313, "median_distance_angstrom": 2.427}}, "Te": {"Ge": {"number": 0.071, "median_distance_angstrom": 2.602}, "S": {"number": 1.452, "median_distance_angstrom": 2.427}, "Te": {"number": 0.738, "median_distance_angstrom": 2.787}}}, "spectrum": {"note": "Near and below the gap it includes the defect states that so fast a quench leaves.", "photon_energy_ev": [0.5, 1.0, 1.5, 2.0, 2.5, 3.0, 3.5, 4.0, 4.5], "epsilon_2": [0.0, 0.002, 0.358, 0.983, 2.005, 2.949, 3.867, 4.585, 4.993]}, "notes_on_the_results": {"remarks": ["HSE06's highest filled and lowest empty levels at Γ, which may be a defect's, lie 1.52, 1.21, 1.61, 1.01 eV apart in the cells. It puts the six levels on each side of the gap 0.57 eV further apart, on average, than r²SCAN does.", "The cells' own indices are 2.289, 2.440, 2.379, 2.312, and those cells' mean density is 3.100 g/cm³."]}, "run_times": ["melt and quench on a learned NEP in LAMMPS, and an anneal on PET-MAD-S 1.6, 6 runs (100 atoms): 1,156 to 1,304 s each on 4 vCPUs (AMD EPYC).", "r²SCAN+rVV10 relaxation in VASP, 6 runs (100 atoms): 646 to 2,484 s each on 16 vCPUs (AMD EPYC, Intel Xeon).", "r²SCAN response to a field in VASP, 4 runs (100 atoms): 1,973 to 3,849 s each on 16 vCPUs (AMD EPYC).", "r²SCAN+rVV10 force constants in VASP, 4 runs (100 atoms): 475 to 656 s each on 16 vCPUs (AMD EPYC, Intel Xeon).", "r²SCAN+rVV10 elastic constants in VASP, 6 runs (100 atoms): 938 to 2,103 s each on 16 vCPUs (AMD EPYC).", "HSE06 levels in VASP, 4 runs (100 atoms): 181 to 219 s each on 16 vCPUs (AMD EPYC, Intel Xeon).", "r²SCAN optical spectrum in VASP, 4 runs (100 atoms): 483 to 854 s each on 16 vCPUs (AMD EPYC)."]}